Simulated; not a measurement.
{"formula": "AgSiF5", "space_group": "C2/c", "property": "elastic stiffness", "method": {"name": "r²SCAN, from the stresses under strains of about 1% with the atoms relaxed, at 0 K", "program": "dft", "known_error": "In our tests of r²SCAN on semiconductors and insulators without moments, the bulk modulus was typically 6% from the measured one (167 crystals), and the shear modulus 4%, mostly too high (57)."}, "notes": ["The constants are the independent ones, in Voigt's notation, with x along a and y in the plane of a and b.", "The first three moduli are a polycrystal's, as Hill's means of Reuss's and Voigt's bounds, and they give the sound speeds and the Debye temperature. The hydrostatic bulk modulus is a single crystal's, in the limit of zero pressure. The minimum conductivity is Cahill's estimate of what vibrations alone would carry in the same solid fully disordered, at high temperature, and isn't the crystal's.", "An elastically stable crystal can still have unstable vibrations.", "The remaining notes are on the crystal's structure and ground state.", "r²SCAN puts Cu's and Ag's filled d levels too high, so such a compound's gap is typically 1 to 2 eV too narrow, and can close."], "caution": "Some of these results are doubtful; see the notes after them.", "values": {"bulk_modulus_GPa": 42.4, "shear_modulus_GPa": 10.8, "young_modulus_GPa": 29.8, "poisson_ratio": 0.38, "elastically_stable": true, "elastic_constants_GPa": {"C11": 82.2, "C12": 23.7, "C13": 60.2, "C22": 39.6, "C23": 29.0, "C33": 90.1, "C44": 15.6, "C55": 32.9, "C66": 1.6, "C15": 11.3, "C25": -3.9, "C35": 19.8, "C46": 1.8}, "density_g_per_cm3": 3.95, "hydrostatic_bulk_modulus_GPa": 36.2, "bulk_modulus_bounds_GPa": [36.2, 48.6], "shear_modulus_bounds_GPa": [4.9, 16.6], "universal_anisotropy_index": 12, "bulk_over_shear_modulus": 3.93, "young_moduli_along_x_y_z_GPa": [41.4, 26.3, 35.2], "linear_compressibilities_along_x_y_z_per_TPa": [5.69, 21.8, 0.18], "longitudinal_sound_speed_km_per_s": 3.79, "transverse_sound_speed_km_per_s": 1.65, "mean_sound_speed_km_per_s": 1.87, "debye_temperature_K": 231, "minimum_lattice_thermal_conductivity_W_per_m_K": 0.68}, "structure": {"cell": {"a": 8.318, "b": 9.614, "c": 6.024, "beta": 126.26}, "sites": [["Ag", "4e", 0, 0.1259, 0.25], ["Si", "4c", 0.25, 0.25, 0], ["F", "4e", 0, 0.6926, 0.25], ["F", "8f", 0.1702, 0.095, 0.0164], ["F", "8f", 0.236, 0.3051, 0.2495]], "relaxed_in": "r²SCAN", "starting_structure": "a calculated one from the Alexandria database"}, "ground_state": {"method": "r²SCAN", "program": "dft", "energy_above_hull_meV_per_atom": 20, "magnetic_order": "none"}, "notes_on_the_results": {"notes": ["The crystal is so anisotropic that its polycrystal's shear modulus, and what follows from that, is only a rough guide.", "Its softest strain costs so little that a small error could make it unstable, so the shear modulus, and all that follows from that, is rough."]}, "run_times": {"this_property": ["r²SCAN relaxation in a fixed cell for the elastic constants, 9 runs (14 atoms, 90 k-points): from 7 s (3 steps) to 15 s (5 steps) on 16 vCPUs, summing to 97 s."]}}